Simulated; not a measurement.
{"formula": "Sc6SiSe5", "space_group": "C2/m", "property": "electric field gradients and quadrupole couplings", "method": {"name": "r²SCAN", "program": "dft", "known_error": "In our tests on 74 crystals, 83 quadrupole couplings of various elements lay typically 10% from the measured ones, and within 25% four times in five, though small ones can be far off."}, "notes": ["The gradients are for atoms at rest. Vzz is the tensor's principal value of largest size. A coupling is the size of eQVzz/h, for the isotope's tabulated quadrupole moment Q (Stone, IAEA, INDC(NDS)-0833, 2021). A site's number counts its element's sites in the structure's order."], "caution": "Some of these results are doubtful; see the notes after them.", "structure": {"cell": {"a": 6.697, "b": 11.611, "c": 6.709, "beta": 109.38}, "sites": [["Sc", "4i", 0.236, 0, 0.7616], ["Sc", "8j", 0.2371, 0.1576, 0.2388], ["Si", "2a", 0, 0, 0], ["Se", "2d", 0, 0.5, 0.5], ["Se", "4g", 0, 0.3337, 0], ["Se", "4h", 0, 0.1707, 0.5]], "relaxed_in": "r²SCAN", "starting_structure": "a calculated one from the Alexandria database"}, "values": {"sites": {"Sc1": {"Vzz_1e21_V_per_m2": -2.31, "asymmetry": 0.01, "Vzz_axis": "along its bonds to Se and Si", "isotope": "45Sc", "quadrupole_coupling_size_MHz": 12.3, "highest_NQR_line_MHz": 2.63}, "Sc2": {"Vzz_1e21_V_per_m2": -2.2, "asymmetry": 0.07, "Vzz_axis": "along its bonds to Se and Si", "isotope": "45Sc", "quadrupole_coupling_size_MHz": 11.7, "highest_NQR_line_MHz": 2.51}, "Si": {"Vzz_1e21_V_per_m2": 0.11, "asymmetry": 0.67}, "Se1": {"Vzz_1e21_V_per_m2": 3.35, "asymmetry": 0.19}, "Se2": {"Vzz_1e21_V_per_m2": -0.31, "asymmetry": 0.02}, "Se3": {"Vzz_1e21_V_per_m2": -2.14, "asymmetry": 0.17}}}, "ground_state": {"method": "r²SCAN", "program": "dft", "energy_above_hull_meV_per_atom": 0, "magnetic_order": "none"}, "notes_on_the_results": {"notes": ["At Si, Se1, Se2 and Se3, a coarser mesh of k-points may change the gradient by up to a quarter, or by 0.04 × 10²¹ V/m² where it is small."]}, "run_times": {"this_property": ["r²SCAN single point with electric field gradients, 2 runs (12 atoms): 13 s (420 k-points) and 21 s (900 k-points) on 16 vCPUs (AMD EPYC)."]}}